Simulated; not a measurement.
{"formula": "CaCdSn2Se4", "space_group": "P2/m", "property": "point defect", "of": {"defect": "Dy on Ca's site"}, "method": {"name": "r²SCAN+rVV10 supercell at one k-point, searched from several starting structures in PBEsol, corrected for its size, and set against HSE06's band edges, with the 4f electrons of Dy held in the core, as many as Dy³⁺ has", "program": "VASP 6.6.1, with our DFT code for the band edges and the permittivity, and pydefect 0.10.1 for the correction", "known_error": "This sort of defect wasn't checked systematically, but donors' levels deeper than 0.1 eV were 0.4 eV from measured ones on average, and anion vacancies' 0.6 eV; any level at which the 4f shell of Dy gains or loses an electron is missing, and so is any charge that needs one; formation energies were 0.5 eV off for Schottky and Frenkel pairs, nearly all in halides, and a like calculation of neutral oxygen vacancies was 0.8 eV off; those tests had no host whose gap r²SCAN closes."}, "notes": ["Charges from +1 to −1 were calculated, in a supercell of 48 atoms whose images lie 11.0 Å apart. There, at one mean-value k-point, away from Γ, VASP relaxed eleven defect structures with PBEsol, and then, with r²SCAN+rVV10, the best at each charge that the defect held. A relaxation stops, often at its first step in the second functional, once it is predicted to gain under 4 meV more in the first or 8 meV in the second, and that gain is counted. One that runs out of steps may have up to 50 meV left. The size correction (after Kumagai and Oba) uses a static permittivity of 91 to 124 by axis, from our DFT code's perturbation theory with r²SCAN. That functional gives this crystal next to no gap, so the permittivity is a rough one, from a coarse k-mesh that avoids the points of high symmetry, and with the response to a field in HSE06.", "The values leave out spin–orbit coupling."], "caution": "Some of these results are doubtful; see the notes after them.", "values": {"host_band_gap_eV": 0.27, "stable_charges": [1, 0], "transition_levels": [{"charges": "+1/0", "above_valence_band_eV": 0.27, "below_conduction_band_eV": 0.0, "kind": "shallow donor"}], "formation_energy_with_fermi_level_at_valence_band_top_eV": {"+1": -0.32, "0": -0.05}, "formation_energy_with_fermi_level_in_mid_gap_eV": -0.18, "growth_for_these_energies": {"favours_the_defect": "most", "chemical_potentials_from_elements_at_0_K_eV": {"Dy": -4.07, "Ca": -3.72}, "in_equilibrium_with": ["the phases into which the crystal would decompose, in its place", "elemental Sn", "solid CaSe from the Materials Project", "solid SnSe from the Materials Project", "solid Dy₂Se₃ from the Materials Project"]}}, "structure": {"cell": {"a": 7.232, "b": 4.174, "c": 7.271, "beta": 109.65}, "sites": [["Ca", "1a", 0, 0, 0], ["Cd", "1e", 0.5, 0.5, 0], ["Sn", "1f", 0, 0.5, 0.5], ["Sn", "1g", 0.5, 0, 0.5], ["Se", "2m", 0.2599, 0, 0.764], ["Se", "2n", 0.2494, 0.5, 0.2411]], "relaxed_in": "r²SCAN+rVV10", "starting_structure": "a calculated one from the Alexandria database"}, "ground_state": {"method": "r²SCAN+rVV10", "program": "our DFT code", "energy_above_hull_meV_per_atom": 81, "magnetic_order": "none"}, "notes_on_the_results": {"notes": ["Aligned by the mean electrostatic potential, HSE06's valence-band top lies 0.16 eV below r²SCAN+rVV10's, and its conduction-band bottom 0.14 eV above r²SCAN+rVV10's, whose bands overlap by 0.03 eV with the supercell's settings. Since its bands meet or nearly do, r²SCAN+rVV10's edges needn't be the same states as HSE06's, so whatever rests on them is rough. Unless it is said below, a deep level stays put while those edges move, so its depth changes by that edge's shift.", "The level (+1/0) is shallow: no deeper state of its electron was found by a search that began in PBEsol, and a hydrogen-like model with a calculated band mass of 0.19 free-electron masses binds it by under 0.01 eV.", "At a charge of +1, it has 6 Se at 2.83 to 2.90 Å, where Ca had 6 Se at 2.93 Å.", "These energies put the crystal 81 meV per atom above its competing phases of other formulas, so it is taken as level with them, which narrows the chemical potentials' range or fixes them.", "The 4f electrons of Dy are held in the core, so any band edge, level or trapping that they would bring is left out. At a charge of −1 the extra electrons spread widely from each of the search's usual starting structures that settled in PBEsol, whose conduction band lies too low. So four distorted starting structures were relaxed again at a k-point where that band lies 0.08 eV higher. None gave a settled structure with those electrons localised in the gap. A DX centre isn't ruled out.", "With the Fermi level at the valence-band top, the formation energy is 2.32 eV at a charge of −1. By these runs that charge is never stable, and in a larger cell the defect may not keep it.", "No growth is in equilibrium with so unstable a crystal. Its own atoms' chemical potentials are on average 0.08 eV higher than those that are used, and one element's may be many times that, which would shift the formation energies, but not the levels. When neutral it costs about nothing, so it mixes freely with the host.", "With so narrow a gap in r²SCAN the bands are far from parabolic, so the band mass is rough, and so is a shallow level's depth. Only the nearest neighbours are listed, so longer bonds may be left out.", "The remaining notes are on the crystal's structure and ground state.", "The ground state's bands, in r²SCAN+rVV10, touch or overlap only slightly, and that functional can close a real gap."]}, "run_times": {"this_property": ["Our DFT code, r²SCAN single point, 2 runs (8 atoms): 12 s (48 k-points) and 30 s (200 k-points) on 4 vCPUs (Intel Xeon).", "Our DFT code, r²SCAN single point with band energies, 2 runs (8 atoms, 120 k-points): 12 s (bands at 193 k-points) and 49 s (bands at 951 k-points) on 16 vCPUs.", "Our DFT code, r²SCAN single point with band energies, 2 runs (8 atoms): 22 s (120 k-points, bands at 10 k-points) and 24 s (96 k-points, bands at 4 k-points) on 4 vCPUs (Intel Xeon).", "Our DFT code, HSE06 single point with band energies, 2 runs (8 atoms, 80 k-points): 1.9 min (bands at 2 k-points) and 3.8 min (bands at 5 k-points) on 16 vCPUs.", "Our DFT code, r²SCAN DFPT permittivity and Born charges with their ground state (8 atoms, 48 k-points): 2.9 min on 16 vCPUs (Intel Xeon).", "Our DFT code, HSE06 DFPT permittivity and Born charges with their ground state (8 atoms, 48 k-points): 14 min on 32 vCPUs (Intel Xeon).", "Our DFT code, r²SCAN DFPT Γ-point phonons with their ground state (8 atoms, 48 k-points): 8.3 min on 16 vCPUs (Intel Xeon).", "pydefect, finite-size charge corrections, 11 runs: 2 to 3 s each on 4 vCPUs (AMD EPYC), summing to 28 s.", "Its runs, timed or not, include those on the perfect crystal, and any on an element, but not those behind its hull of competing phases."]}}